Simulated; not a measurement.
{"formula": "Y3ZnN", "space_group": "Pm-3m", "property": "surface energy and work function", "of": {"face": "(2 1 0)", "termination": "half a plane of YZn, with Y2N at 1.07 Å beneath it as cut"}, "method": {"name": "r²SCAN on a slab", "program": "dft", "known_error": "In our r²SCAN tests, work functions were 0.2 eV too low on average and up to 0.7 (37 faces of 16 crystals), and five elements' mean surface energies within 21% of measurement; compounds' are untested."}, "notes": ["The surface stress is rough: in our test on one face of a metal, it went from 0.8 to 1.9 N/m with the mesh and the thickness.", "The cut leaves half of one plane on each side, and a face that ends in a whole plane can have very different values.", "The cut breaks 19.7 Y–Y (3.37 Å), 19.7 Y–Zn (3.37 Å) and 5.9 Y–N (2.38 Å) bonds per nm², for the two new faces together.", "The slab is bare and stoichiometric. A learned potential (PET-OMat) chose its cut and starting positions, from which r²SCAN relaxed it, with its middle held. A reconstruction may have been missed, and no other thickness was tried."], "caution": "The crystal's structure or ground state is in some doubt; see the notes after the results.", "values": {"surface_energy_J_per_m2": 1.4, "work_function_eV": 2.85, "tensile_surface_stress_averaged_over_directions_N_per_m": 1.3, "outer_atoms_move_out_from_slab_middle_A": {"Zn": -0.53, "Y": -0.2}}, "structure": {"cell": {"a": 4.764}, "sites": [["Y", "3c", 0, 0.5, 0.5], ["Zn", "1a", 0, 0, 0], ["N", "1b", 0.5, 0.5, 0.5]], "relaxed_in": "r²SCAN", "starting_structure": "a calculated one from the Alexandria database", "slab": {"atoms": 60, "thickness_A": 12.8, "surface_cell": {"a": 9.53, "b": 10.65, "gamma": 90.0}}}, "ground_state": {"method": "r²SCAN", "program": "dft", "energy_above_hull_meV_per_atom": 54, "magnetic_order": "none"}, "notes_on_the_results": {"notes": ["Another cut of this face gives 1.35 J/m², as the mean of its two sides.", "Another cut of this face gives 1.39 J/m², as the mean of its two sides.", "The remaining notes are on the crystal's structure and ground state.", "The crystal lies 54 meV per atom above another structure of this formula, one from Alexandria in space group Pnma."]}, "run_times": {"this_property": ["The learned potential PET-OMat, first guess at the structure, which DFT may not use (5 atoms): 8 s on 4 vCPUs (Intel Xeon).", "The learned potential PET-OMat, screening and relaxations of candidate slabs, 3 runs (at most 112 atoms): from 60 s (1 face) to 2.8 min (7 faces) on 16 vCPUs (Intel Xeon), summing to 4.9 min.", "r²SCAN relaxation in a fixed cell, 5 runs (cell with vacuum): from 25 s (15 atoms, 64 k-points, 5 steps) to 5.3 min (60 atoms, 16 k-points, 9 steps) on 16 vCPUs, summing to 10 min.", "r²SCAN single point, 4 runs: from 16 s (5 atoms, 2,016 k-points) to 84 s (5 atoms, 2,232 k-points) on 4 vCPUs (Intel Xeon), summing to 3.2 min.", "r²SCAN single point, 5 runs: from 43 s (30 atoms, 72 k-points, cell with vacuum) to 5.0 min (60 atoms, 36 k-points, cell with vacuum) on 16 vCPUs, summing to 9.1 min.", "Together these used 6.7 vCPU-hours.", "These runs were for 5 cuts of its faces together."]}}